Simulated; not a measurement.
{"what": "Modifying a surface, as before an etch: added F, on bare Nb(100)", "coverage": "4 F atoms in the cell, which is 4.6 per nm², or 1/2 for each (1×1) cell of the unreconstructed face", "series": "The coverage changes, through 1, 2, 4, 6, 8, 12, 16 and 24 in the cell.", "method": "Plane-wave PAW DFT in our DFT code, with a smooth cutoff centred on 570 eV, a shifted 4×4 mesh, a dipole correction, and Gaussian smearing of 0.2 eV, extrapolated to zero. Slabs and gases were relaxed in r²SCAN+rVV10. RPBE and rev-vdW-DF2 are single points on the r²SCAN+rVV10 structures and lattice, and of those only rev-vdW-DF2 has dispersion. The cell keeps the untreated lattice, so a modified layer can be strained. Energies have no zero-point, thermal or spin–orbit terms, and none is a barrier. Each slab's energy had a search for lower electronic states, spin-polarised ones included. Each gas is the lowest of a few shapes, in each functional's own lowest spin, which needn't be the measured ground state.", "starting_surface": "Nb₅₆, over 86.8 Å². The slab was cut from the bulk crystal, with 7 atomic layers. The lowest 2 are held at the bulk's places.", "search": "Basin hopping with short anneals, on the learned potentials PET-MAD-XS and PET-MAD-S (1.6), which have no spin, tried 8,276 structures, with the added atoms on the surface, in its bonds and beneath it. The surface's own atoms could move, but none was added or lost. A structure didn't count if a molecule had come off, if two like added atoms had bonded, if one lay among the held atoms, or if it stood over 6 Å above the starting top. DFT calculated 8 of them and relaxed 7, with PET-MAD-S choosing the optimiser's steps. 7 others went uncalculated, for want of time. The lowest in this cell needn't be the real surface's form, nor one that it can reach.", "known_errors": "This kind's check against measurements passed for structures, and missed for energies and levels. In r²SCAN+rVV10, 25 bond lengths of adatoms on metals, Si and Ge were off by a mean 1.3% (0.03 Å), and the commonest site was right in all 30 layers, though for I on Ni(100) the lowest structure was a rebuilt one, and not the measured overlayer. It overbound H, O, Cl and I on metals by a mean 12% of the bond to the free atom (0.41 eV in 14 cases, against a mark of 8%), and by 28% in the four with a halogen. On those 14, rev-vdW-DF2 erred by 12% and RPBE by 5%. They take the lowest calculated coverage, which can be below the measured one. In r²SCAN+rVV10, eight changes of a work function, ionisation energy or electron affinity were off by a mean 38% (0.51 eV, against a mark of 25%), and 11 of 12 measured signs were right. The largest error was 87% (2.6 eV), for O on diamond, where the search found a rebuilt layer that the real surface needn't have. Against nine measured enthalpies of reactions among main-group gases, the bare electronic energies were off by a mean 2% (0.16 eV) in r²SCAN+rVV10, 8% in RPBE, 5% in rev-vdW-DF2 and 2% in HSE06. Against four of tungsten's fluorides, which also lack spin–orbit coupling, r²SCAN+rVV10 overbound by a mean 7% (0.9 eV). Removal energies haven't been checked against measurements, and aren't etch rates. They can jump by several eV between coverages, with how well the hole heals. Of about 1,600 whose remaining atoms another calculation also reached, a fifth were over 10% lower with the rest in its lowest known form. RPBE's removal energies can be far below the others'. In one test each on Si, TiN and HfO₂, relaxing the slabs in RPBE at its own volume raised them by 1, 5 and 19% (up to 0.65 eV), which closed under a fifth of that difference. A second search, twice as hard and from another seed, ended over 0.05 eV a cell above or below the first in 3 of 78 plain overlayers, and in 33 of 76 rebuilt layers. Those 33 differed by a median 3% of the mean reaction energy (0.04 eV), and four by over 10%. On the same structures and one k-point, VASP differed from our DFT code by a mean 0.7% in both 173 reaction energies (0.01 eV) and 100 removal energies (0.03 eV).", "doubts": ["Some of these results are doubtful; see the notes after them."], "lowest_structure_in_r²SCAN+rVV10": "The added atoms lie on the surface, and break none of its back bonds.", "reaction_energies_eV (negative is downhill)": [{"reaction": "1/2 F₂(g) → F(surface)", "mean_from_the_starting_surface": {"r²SCAN+rVV10": -5.2, "RPBE": -4.63, "rev-vdW-DF2": -4.89}, "methods_on_its_sign": "they agree", "mean_from_2_to_4_in_the_cell": {"r²SCAN+rVV10": -5.18, "RPBE": -4.6, "rev-vdW-DF2": -4.87}}, {"reaction": "F(g) → F(surface)", "mean_from_the_starting_surface": {"r²SCAN+rVV10": -6.06, "RPBE": -5.61, "rev-vdW-DF2": -6.07}, "methods_on_its_sign": "they agree"}, {"reaction": "HF(g) → F(surface) + 1/2 H₂(g)", "mean_from_the_starting_surface": {"r²SCAN+rVV10": -2.39, "RPBE": -1.93, "rev-vdW-DF2": -2.18}, "methods_on_its_sign": "they agree"}], "taking_off_an_atom": {"about": "The energy to take one atom of the surface into the gas, alone or with ligands from within 5 Å. PET-MAD-S ranked up to 12 unlike atoms that have enough within that reach, mostly with only their own and the nearest others, and DFT relaxed what the easiest of those left behind. That had no further search, so each value is an upper bound on its reaction's energy in this cell. A lone atom was taken from a modified site. Bonds and moves are net changes, since a like atom can drop into the hole. Only these products were tried.", "from_this_surface": [{"leaves_as": "Nb(g)", "its_unpaired_electrons_in_r²SCAN+rVV10": 5, "energy_eV": {"r²SCAN+rVV10": 7.57, "RPBE": 6.91, "rev-vdW-DF2": 8.06}, "methods_on_the_sign": "they agree", "bonds_cut": {"Nb–Nb": 4, "Nb–F": 1}, "atoms_tried": 1, "largest_move_of_the_rest_Å": 1.64}, {"leaves_as": "NbF₃(g)", "its_unpaired_electrons_in_r²SCAN+rVV10": 2, "energy_eV": {"r²SCAN+rVV10": 6.87, "RPBE": 5.23, "rev-vdW-DF2": 6.51}, "methods_on_the_sign": "they agree", "bonds_cut": {"Nb–Nb": 4, "Nb–F": 5}, "its_ligands": "It had 1 of its 3 ligands, and took 2 from other atoms.", "atoms_tried": 3, "largest_move_of_the_rest_Å": 0.37}], "from_the_starting_surface": [{"leaves_as": "Nb(g)", "its_unpaired_electrons_in_r²SCAN+rVV10": 5, "energy_eV": {"r²SCAN+rVV10": 7.13, "RPBE": 6.56, "rev-vdW-DF2": 7.65}, "methods_on_the_sign": "they agree", "bonds_cut": {"Nb–Nb": 4}, "atoms_tried": 3, "largest_move_of_the_rest_Å": 0.21, "doubts": ["Some of these results are doubtful; see the notes after them."], "notes_on_the_results": {"doubts": ["It's magnetic in r²SCAN+rVV10 (2.5 μB over all atoms) but hardly or not at all in RPBE, so that may be r²SCAN's known excess of magnetism."]}}]}, "the_modified_layer": {"about": "All in r²SCAN+rVV10, as means over each group. For the surface's own atoms, two numbers are the values before and after the modification. Bonds are judged by distance. A back bond joins two of the starting surface's atoms, other than H and terminal groups, and counts as broken once it's 25% longer or another atom has gone into it. ICOHP (more negative for a stronger covalent bond, and not a bond energy) and the bond order ICOBI come from our DFT code's own, still provisional projection, and compare only between bonds of the same elements. Bader's charges are left out where their basins are in doubt. Löwdin's depend on the projection, and show only trends.", "added_atoms": [{"atoms": "4 F, bonded to 2 Nb", "height_over_those_Å": 1.51, "Bader_charge_e": -0.77, "Löwdin_charge_e": -0.49, "F–Nb": {"length_Å": 2.119, "ICOHP_eV": -3.08, "ICOBI": 0.34}}], "lowest_and_highest_added_atom_over_the_starting_top_Å": [1.61, 1.61], "mean_distance_to_the_nearest_like_added_atom_Å": {"F": 3.35}, "the_surface's_atoms": [{"atoms": "8 Nb, bonded to 1 F of the added atoms", "rise_Å": 0.1, "Bader_charge_e": [-0.1, 0.32], "change_of_Löwdin_charge_e": 0.28, "back_bonds_an_atom": {"before": 4.8, "kept": 4.8}, "kept_back_bonds": {"to": "Nb", "length_Å": [2.8, 2.876], "ICOHP_eV": [-2.1, -1.94], "ICOBI": [0.626, 0.571]}}], "broken_back_bonds_in_the_cell": 0, "the_cell's_net_and_summed_absolute_moments_μB": {"before": [0.0, 4.4]}}, "levels_eV": {"work_function_before_and_after": {"r²SCAN+rVV10": [3.66, 4.12], "RPBE": [3.42, 3.93], "rev-vdW-DF2": [3.86, 4.35]}, "its_change": {"r²SCAN+rVV10": 0.45, "RPBE": 0.51, "rev-vdW-DF2": 0.49}}, "other_structures": {"others_that_r²SCAN+rVV10_relaxed_to_within_0.01_to_0.2_eV_a_cell": 5}, "structure": {"about": "Relaxed in r²SCAN+rVV10, in Cartesian Å, and without its 32 deepest atoms.", "cell": [[9.317, 0.0, 0.0], [0.0, 9.317, 0.0], [0.0, 0.0, 29.0]], "added": ["F 5.81 5.81 13.32", "F 1.15 3.52 13.32", "F 3.52 1.15 13.32", "F 8.18 8.18 13.32"], "others": ["Nb 2.13 4.63 11.80", "Nb 4.70 6.79 11.80", "Nb 4.64 2.13 11.80", "Nb 6.79 4.69 11.80", "Nb 9.29 7.20 11.80", "Nb 7.20 9.29 11.80", "Nb 2.54 0.04 11.80", "Nb 0.04 2.54 11.80", "Nb 2.34 6.99 10.25", "Nb 6.99 2.33 10.25", "Nb 4.62 4.62 10.24", "Nb 9.28 4.70 10.24", "Nb 4.71 9.28 10.24", "Nb 0.05 0.05 10.24", "Nb 6.99 6.99 10.21", "Nb 2.34 2.33 10.21", "Nb 4.65 6.99 8.61", "Nb 7.00 4.65 8.61", "Nb 2.34 4.68 8.61", "Nb 4.68 2.34 8.61", "Nb 9.31 2.33 8.61", "Nb 0.02 6.99 8.61", "Nb 2.33 9.30 8.61", "Nb 6.99 0.02 8.61"]}, "notes_on_the_results": {"doubts": ["Of the starting surface: It's magnetic in r²SCAN+rVV10 (4.4 μB over all atoms) but hardly or not at all in RPBE, so that may be r²SCAN's known excess of magnetism."]}, "run_times": ["r²SCAN+rVV10 relaxation of the starting surface in our DFT code, with other functionals' single points (56 atoms): 2,202 s on 32 vCPUs (AMD EPYC).", "r²SCAN+rVV10 relaxations of a gas in our DFT code, with other functionals' single points, 6 runs (1 to 4 atoms): 29 to 1,851 s each on 8 vCPUs (AMD EPYC, AMD EPYC 9755).", "relaxations with the treatment undone, on the learned potential PET-MAD-S (1.6): 21 s on 32 vCPUs (AMD EPYC 9755).", "r²SCAN+rVV10 relaxations of the surfaces that products leave behind, in our DFT code, with other functionals' single points, 2 runs (55 to 59 atoms): 3,825 to 6,162 s each on 32 vCPUs (AMD EPYC 9755, Intel Xeon 6975P-C).", "basin hopping on the learned potentials PET-MAD-XS and PET-MAD-S (1.6), 2 runs (60 atoms): 471 to 656 s each on 16 vCPUs (AMD EPYC, Intel Xeon).", "r²SCAN+rVV10 relaxations of a coverage's candidates in our DFT code, with other functionals' single points, 2 runs (60 atoms): 5,383 to 17,191 s each on 32 vCPUs (AMD EPYC 9755, Intel Xeon 6975P-C)."]}